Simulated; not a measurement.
{"formula": "PdSe2", "space_group": "C2/c", "property": "core-level shift in X-ray photoemission", "of": {"line": "Se 3d", "reference": "2H-NbSe₂, in space group 194"}, "method": {"name": "r²SCAN without spin–orbit coupling, with a core electron taken out of one atom in a supercell of 48 atoms, and the valence electrons relaxed (ΔSCF). Our own script subtracts the reference crystal's result", "program": "VASP 6.6.1, with our DFT code and pydefect 0.10.1 for a charged supercell's images", "known_error": "In our tests on 31 lines of mostly covalent crystals with a gap and no oxygen or halogen, it missed the measured shifts by 0.3 eV on average, usually too high, and by about 0.9 in diamond, AlN and ZnS, while in ionic oxides most shifts were about 1 eV too high."}, "notes": ["The hole leaves the supercell charged. The screening part includes a correction of +0.08 eV for its periodic images, with the electrons' permittivity of 23.7 to 34.7 that our DFT code gives in r²SCAN.", "Counted from the valence band's top, as the known error's measurements of such crystals are too, a shift tells as much of that top as of the atom's charge. Counted from the Fermi level, as most spectra are, the line would lie higher by up to that top's real distance from the conduction band. The top is r²SCAN's, whose error differs between kinds of state, so a small shift between two crystals with unlike tops may be the functional's.", "A positive shift is a higher binding energy than the reference's. The initial-state part is from the level's depth in the ground state, and the screening part is positive where the hole is screened less well than in the reference. Satellites, vibrations and surfaces are left out.", "The level's depth is from the crystal's own cell, and the screening part from two runs of the supercell with the same settings, with the hole and without. There the hole's atom is a species of its own, and the others may have softer PAW files.", "The reference was calculated at its measured structure."], "caution": "The crystal's structure or ground state is in some doubt; see the notes after the results.", "values": {"binding_energy_from_the_valence_band_top_eV": 54.08, "binding_energy_shift_eV": 0.98, "initial_state_part_eV": 1.07, "screening_part_eV": -0.09, "counted_from": "the valence band's top", "reference_counted_from": "the Fermi level"}, "structure": {"cell": {"a": 10.951, "b": 4.183, "c": 6.712, "beta": 124.91}, "sites": [["Pd", "4c", 0.25, 0.25, 0], ["Se", "8f", 0.109, 0.1624, 0.556]], "relaxed_in": "r²SCAN", "starting_structure": "a calculated one from the Open Quantum Materials Database"}, "ground_state": {"method": "r²SCAN", "program": "our DFT code", "energy_above_hull_meV_per_atom": 0, "magnetic_order": "none"}, "notes_on_the_results": {"notes": ["The remaining notes are on the crystal's structure and ground state.", "In r²SCAN, a gap as narrow as this crystal's is often half the real one, or less."]}, "run_times": {"this_property": ["Our DFT code, r²SCAN DFPT permittivity and Born charges with their ground state (6 atoms, 240 k-points, 864-point k-mesh for the density and further k-points of its own for the field's response): 96 s on 16 vCPUs (AMD EPYC).", "pydefect, image-charge correction: 2 s on 4 vCPUs (Intel Xeon).", "Its runs, timed or not, include those on its reference."]}}